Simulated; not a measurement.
{"formula": "CaRuRhP2", "space_group": "I-4m2", "property": "plasma frequency and Fermi velocity", "method": {"name": "r²SCAN", "program": "The DFT code and BoltzTraP2 26.3.1", "known_error": "In our tests on 28 metals, its plasma frequencies missed the measured ones by 13% in the median and were mostly too high, most of all in the magnets Fe and FeSn, at 1.7 and 2.6 times the measured."}, "notes": ["BoltzTraP2 interpolated the bands from 264 irreducible k-points. The sums over the Fermi surface are at 300 K, without spin–orbit coupling. The plasma frequency is Drude's, unscreened. All electrons are taken to have one mean free path λ, which isn't calculated. Correlations that make electrons heavier are left out."], "structure": {"cell": {"a": 4.003, "c": 9.844}, "sites": [["Ca", "2a", 0, 0, 0], ["Ru", "2c", 0, 0.5, 0.25], ["Rh", "2d", 0, 0.5, 0.75], ["P", "4e", 0, 0, 0.3755]], "relaxed_in": "r²SCAN", "starting_structure": "a calculated one from the Open Quantum Materials Database"}, "values": {"plasma_frequency_eV": 3.86, "rms_fermi_velocity_1e5_m_per_s": 5.04, "resistivity_times_mean_free_path_1e-16_ohm_m2": 17.9, "lowest_plasma_frequency_eV": 3.61, "highest_plasma_frequency_eV": 4.32, "resistivity_times_mean_free_path_along_best_axis_1e-16_ohm_m2": 15.6, "resistivity_times_mean_free_path_along_worst_axis_1e-16_ohm_m2": 19.3}, "ground_state": {"method": "r²SCAN", "program": "dft", "energy_above_hull_meV_per_atom": 19, "magnetic_order": "none"}, "notes_on_the_results": {"notes": ["The plasma frequency is 3.61 eV in the ab plane and 4.32 along c, with a root mean square of 3.86. On their own k-mesh, these sums have 0.35 states per eV and atom at the Fermi level.", "The resistivity times λ is 19.3 × 10⁻¹⁶ Ω m² in the ab plane and 15.6 along c, with a harmonic mean of 17.9."]}, "run_times": {"this_property": ["r²SCAN single point with band energies, 3 runs (5 atoms, 576 k-points): from 12 s (bands at 89 k-points) to 24 s (bands at 320 k-points) on 4 vCPUs (AMD EPYC), summing to 57 s.", "BoltzTraP2, band interpolation and Boltzmann transport, 2 runs (5 atoms, 3 bands): 7 s (264 irreducible k-points) and 8 s (89 irreducible k-points) on 4 vCPUs (AMD EPYC).", "Together these used 4.8 vCPU-minutes."]}}